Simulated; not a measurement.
{"formula": "LiBaVCl6", "space_group": "P312", "property": "refractive index and optical absorption", "method": {"name": "r²SCAN+U+rVV10 by independent particles, moved to HSE06's gap, without excitons, local fields, phonons or spin–orbit coupling", "program": "dft", "known_error": "We have no test on magnets, and in our tests on 54 other crystals with direct gaps over 1.2 eV, it missed the refractive index measured below the gap by 3% on average."}, "notes": ["In a magnet one shift for all transitions is crude, and those within an ion's own shell, which colour many such crystals, are missing.", "The onsets share the error of HSE06's gap. In our tests on 44 magnetic insulators of 3d metals, HSE06 missed the measured gap, mostly an edge of absorption, by 0.7 eV on average, and was usually too wide.", "The remaining notes are on the crystal's structure and ground state.", "In our tests on five chlorides and bromides, the gap in r²SCAN with a U was up to 1.5 eV too narrow.", "r²SCAN+U+rVV10 can choose the wrong magnetic order, or give one to a crystal that really has none."], "caution": "Some of these results are doubtful; see the notes after them.", "structure": {"cell": {"a": 6.465, "c": 6.533}, "sites": [["Li", "1a", 0, 0, 0], ["Ba", "1d", "1/3", "2/3", 0.5], ["V", "1e", "2/3", "1/3", 0], ["Cl", "6l", 0.3499, 0.0448, 0.7898]], "relaxed_in": "r²SCAN+U+rVV10 (U = 1 eV on V)", "starting_structure": "a calculated one from the Alexandria database"}, "values": {"refractive_index_at_long_wavelengths": 1.75, "electronic_permittivity": 3.06, "refractive_index_at_589_nm": 1.79, "birefringence_at_long_wavelengths": 0.002, "birefringence_at_589_nm": 0.001, "abbe_number": 27, "onset_of_direct_absorption_at_1_per_μm_eV": 3.15, "onset_above_band_gap_eV": 0.27, "onset_of_direct_absorption_at_10_per_μm_eV": 4.56, "direct_absorption_at_589_nm_per_μm": 0, "efficiency_of_an_ideal_solar_cell_0.5_μm_thick_by_direct_absorption_percent": 1.5}, "ground_state": {"method": "r²SCAN+U+rVV10", "program": "dft", "energy_above_hull_meV_per_atom": 53, "magnetic_order": "ferromagnetic", "kind_of_order_is_decided_in_this_method": false}, "notes_on_the_results": {"notes": ["Every transition is moved up by 1.45 eV, which makes the least direct gap 2.97 eV, as in HSE06. The band gap in HSE06 is 2.88 eV, and without phonons nothing is absorbed between the two.", "The transition across r²SCAN+U+rVV10's least direct gap, at M, is forbidden or nearly so: its Kane energy 2|p|²/m is under 0.01 eV. No transition at that point up to 3.0 eV higher has a mean Kane energy of 1 eV.", "Some polarisation reaches 1 per μm at 3.09 eV, but from 3.31 to 3.97 eV none does, and only at 3.99 eV do they all. By axis, it is first reached at 3.09 eV across c and 3.97 eV along c. In between, the strongest absorption falls back to 0.00 per μm, at 3.47 eV.", "Up to 10 eV, the mean ε₂, smoothed by 0.1 eV, has peaks of 0.82 at 4.7 eV, 3.0 at 7.3 eV, 1.7 at 8.0 eV and 2.5 at 8.7 eV.", "Sunlight (AM1.5G) offers 2.6 mA/cm² above the band gap of 2.88 eV, of which a film 500 nm thick on a mirror, with no reflection at its front, absorbs 0.7 by direct transitions. With only the radiative loss of a perfect absorber with that gap, a film's efficiency would be 1.5%.", "A weaker band lies below the main absorption, and the onset at 1 per μm may be either's.", "The remaining notes are on the crystal's structure and ground state.", "The magnetic order is undecided, since the lowest states are too close to rank with confidence.", "The gap depends on the order: in r²SCAN+U+rVV10 and on the same k-points, another state, with opposed spins and no net moment, has a gap that is 0.11 eV wider."]}, "run_times": {"this_property": ["HSE06 single point (9 atoms, 4×4×4 k-mesh, spin-polarised): 26 s on 16 vCPUs (Intel Xeon).", "r²SCAN+U+rVV10 single point with independent-particle optics (9 atoms, 192 k-points, 89 bands, k·p interpolation between the k-points, spin-polarised): 3.3 min on 4 vCPUs (Intel Xeon).", "r²SCAN+U+rVV10 single point with independent-particle optics (9 atoms, 192 k-points, 1 k-point for the optics, 27 empty bands, spin-polarised): 2.6 min on 4 vCPUs (Intel Xeon).", "Together these used 31 vCPU-minutes."]}}